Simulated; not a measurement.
{"title": "A matched pair for the selective deposition of Ru: Ru(EtCp)₂, with BuCHCH₂ as the inhibitor, on TiN(100) and on Si₃N₄", "precursor": "Ru(EtCp)₂ [bis(ethylcyclopentadienyl)ruthenium]", "inhibitor": "BuCHCH₂ [1-hexene]", "series": ["Selective deposition: Ru(EtCp)₂ [bis(ethylcyclopentadienyl)ruthenium], after each inhibitor, on two surfaces. The first is bare TiN(100), and the second is amorphous Si₃N₄ with 4.3 NH₂ and 4.3 NH per nm²"], "method": "Plane-wave PAW DFT, on periodic slabs. Learned potentials quenched any glass and proposed the poses and paths, and r²SCAN+rVV10 refined the lowest, so it gives the structures, bond lengths and charges. The other functionals' energies are single points on those structures, with hybrids only where the slab has a gap. A lower pose or path may exist, and only a few sorts of first reaction were searched. On a layer those were up to three sorts at what is left of the surface, and one attack on the inhibitor.", "known_errors": "Such calculations failed our test of whether they predict a measured selectivity. A kinetic rule, which we fixed beforehand, turned their energies into a call of growth on one surface, on the other, or with no selectivity. It was right for 22 of 50 published cases (44%), where always saying “no selectivity” is right for 25. Of the 25 selective cases it got 6 and had 3 backwards, and it called 9 of the other 25 selective. Where all the functionals agreed it was right for 19 of 38. On 24 further cases it got 11, as does that same guess. This tests the slabs, the energies and that rule together, and says nothing of any one energy's accuracy. The simpler comparisons of rates that are given here weren't tested themselves, and neither they nor the methods' agreement should be read as a forecast of whether or where a film grows. Each surface is one small, ideal patch, which is taken to stay as it is. A rate is that of the most reactive site that was found, however scarce, so a face with few such sites can seem as reactive as one with many. Steps, grain boundaries, dirt, later reactions, the precursor's decomposition in the gas and the growth of nuclei are left out, so a ratio of first steps' rates isn't a film's selectivity. This method's transition states missed our check against measurements: r²SCAN+rVV10 put 18 of 19, mostly of small molecules on silicon and metals, lower against the gas than experiments do, and was off by 0.38 eV on average (76% of their mean size, or 3.7 decades in a rate at 250 °C), and rev-vdW-DF2 by 0.30 eV (59%). A second check judged r²SCAN+rVV10's mean errors by pass marks that we fixed beforehand. Its measurements are mostly of small molecules, and its desorptions mostly of weakly bound ones, near 200 K. The 55 free-energy barriers to desorption from metals were 22% off, mostly too high, which passes, but is no better than guessing one value for all (rev-vdW-DF2 was 30% off, mostly too low, and misses). Without Au and Ag r²SCAN+rVV10's error is 32%, which would miss. The 31 on bare oxides and graphite were 18% off, which passes (rev-vdW-DF2 was 29% off, and misses). The 20 prefactors of desorption were 1.5 decades off, mostly too high, which only just passes, but is no better than guessing one value for all. The 16 free-energy barriers to a first reaction on metals were 26% off, mostly too low, which misses (rev-vdW-DF2 was 26% off, mostly too low, and misses). The 14 free-energy barriers to a layer's decomposition on metals were 51% off, mostly too high, which misses, and is no better than guessing one value for all (rev-vdW-DF2 was 50% off, and misses). The worst was four times too high, in a perfect layer that left its fragments no free site, and 3 more layers gave no value. The 10 chances that a precursor reacts at a collision were 4.2 decades off, too high in 8, which misses, and is no better than guessing one value for all (rev-vdW-DF2 was 4.0 decades off, too high in 8, and misses). About half of those references are our estimates from the dose that saturates a face, whereas the calculation is for its best site. The 12 chances that H₂ or CH₄ reacts at a collision with a metal were 1.6 decades off, too high in 12, which passes (rev-vdW-DF2 was 1.0 decades off, too high in 10, and passes). The 43 full layers' densities were 27% off, which misses. On metals the outcome was right for 42 of 43 molecules that react on heating, and 18 of 27 that leave whole, which misses. Another 5 of its slowest cases hadn't ended. No rate was checked for a precursor of Mo, Ru or Hf, on a native oxide, or for any precursor on a layer. The Si₃N₄ slab isn't in its lowest form. The values here count from the slab as it was prepared, unless they say otherwise.", "definitions": "Energies are electronic ones, in eV, with no zero-point term. A binding energy, a top and a reaction energy count from the surface and the molecule apart, and are negative where they lie lower. A reaction's top is its highest saddle, or what stands in for one, and its products may lie higher still. Its barrier is that top above the whole molecule's bound state, as it's given. No barrier was searched between that state and the gas or a path's start, so the desorption barrier is taken as the binding's size. A reaction's values are those of the site where its path was followed, and its product may lie lower at another. A table of the fastest reaction's rates takes each method's own fastest at each temperature. But on a layer each reaction's way in from the gas was followed too, and gives the top where it's the harder step. A star marks what is bound to the surface, and ·H a molecule or ligand that has taken up a hydrogen.", "rates": {"about": "Rates are by transition-state theory, from each named method's energies on r²SCAN+rVV10's structures, with a value for each temperature. The spread is the range of the methods' logarithms. rev-vdW-DF2 and optB88-vdW are close kin, so their agreement shows little. Gases are ideal, with their translation, rigid rotation, symmetry number and spin. Calculated vibrations are r²SCAN+rVV10's harmonic ones, of the whole molecule and of the surface's light atoms that it engages. A small imaginary one counts as real, and any under 50 cm⁻¹ is raised to that. Estimated vibrations come from a rule of ours, which turns a gas's rigid motions into soft vibrations and is fitted to calculated ones, so their prefactors are only typical ones. On 919 calculated states, most of them outside that fit, it misses the free energy's thermal part by 12% on average (about 13-fold in a rate at 280 °C), and by far more with bulky ligands, so it's shifted to match a like calculated state where there is one. Every site is taken to cover 0.2 nm², to match the calculated one, to ignore its neighbours and to trap each molecule that strikes it while it's empty. Desorption follows from that by detailed balance. “At once” marks a constant over kT/h, about 10¹³ s⁻¹, where this theory fails and no spread is given. A reaction's rate is how fast an unreacted site is converted for good, if that were its only reaction. A product can fall back until its by-product leaves, or until a further step uses it up, which is assumed to take a second. Only the time that a site spends unreacted is counted, so a rate can exceed that step's. An H atom that splits off an arriving molecule on a metal is assumed not to return. The rate includes the wait for a molecule, so it can't exceed the collisions, and methods that all reach that limit may still differ on the barrier. Tunnelling, other conformers and a weakly bound molecule's free gliding are left out, so the spread isn't the whole error. These are single steps on an ideal face, and not rates of growth.", "celsius": [150, 250, 350], "pressures_Pa": {"precursor": 10, "inhibitor": 100}}, "surfaces": {"TiN(100)": {"is": "bare TiN(100)", "work_function_eV": {"r²SCAN+rVV10": 2.79}}, "Si₃N₄": {"is": "amorphous Si₃N₄ with 4.3 NH₂ and 4.3 NH per nm²", "note": "This is one patch of 1.2 nm² of one glass, whose sites differ from each other and from other patches'. Its top has tetrahedra that share an edge, which may be unusually reactive.", "slab's_band_edges_from_the_vacuum_eV": {"r²SCAN+rVV10": {"highest_filled": -4.53, "lowest_empty": -0.76}, "HSE06-D3(BJ)": {"highest_filled": -5.15, "lowest_empty": -0.75}}}}, "precursor_on_the_clean_surfaces": {"TiN(100)": {"cell": "1.16 nm², 104 atoms before the gas, 3×3 k-points and 510 eV", "doubts": ["Some of these results are doubtful; see the notes after them."], "whole_molecule": {"held_by": "no bond or hydrogen bond, going by distances", "shortest_distances_Å": {"its C to the face's Ti": 2.78}, "bader_charge_of_the_bound_molecule_e": -0.08, "binding_energy_eV": {"r²SCAN+rVV10": -1.09, "rev-vdW-DF2": -0.86, "optB88-vdW": -1.1, "spread": "0.24 eV (22%)"}, "vibrations": "calculated", "desorption": {"log10_prefactor_per_second_at_250_C": 17.9, "log10_rate_constant_per_second": {"r²SCAN+rVV10": [5.9, 8.2, 9.8], "rev-vdW-DF2": [8.6, 10.4, 11.6], "optB88-vdW": [5.8, 8.2, 9.7], "spread": [2.8, 2.2, 1.9]}}}, "fastest_reaction_by_r²SCAN+rVV10_at_250_C": {"equation": "Ru(EtCp)₂ → C₁₄H₁₇Ru* + H*, by C–H scission, on the face's metal atoms", "doubts": ["Some of these results are doubtful; see the notes after them."], "sort": "scission of one of its C–H bonds on the face's metal atoms", "lengths_at_its_top_Å": {"C–H, parting": 2.07}, "bader_charge_of_the_gas's_atoms_at_its_end_e": -1.14, "barrier_eV": {"r²SCAN+rVV10": 1.41, "rev-vdW-DF2": 1.35, "optB88-vdW": 1.31, "spread": "0.10 eV (7%)"}, "top_eV": {"r²SCAN+rVV10": 0.33, "optB88-vdW": 0.21}, "reaction_energy_eV": {"r²SCAN+rVV10": -0.68, "rev-vdW-DF2": -0.2, "optB88-vdW": -0.58, "spread": "0.48 eV (71%)"}, "vibrations": "calculated", "log10_prefactor_per_second_at_250_C": 13.2, "notes_on_the_results": {"doubts": ["By r²SCAN+rVV10 at 250 °C its H could return within a second, so its rate holds only if that H is carried off.", "On its path the molecule comes near its periodic image, so the values include that contact.", "Its reaction energy is that of a lower form of the product, to which no way was calculated."]}}, "log10_rate_of_the_fastest_reaction_per_site_per_second": {"r²SCAN+rVV10": [-3.4, -2.9, -2.6], "rev-vdW-DF2": [-5.3, -4.5, -3.9], "optB88-vdW": [-2.0, -1.8, -1.6], "spread": [3.3, 2.7, 2.3]}, "other_reactions": [{"equation": "Ru(EtCp)₂ → C₁₄H₁₇Ru* + H*, by C–H scission, with the H going to the face's N", "doubts": ["Some of these results are doubtful; see the notes after them."], "r²SCAN+rVV10": {"top_eV": -0.11, "reaction_energy_eV": -0.38}, "notes_on_the_results": {"doubts": ["At 250 °C its product mostly falls back.", "On its path the molecule comes near its periodic image, so the values include that contact."]}}, {"equation": "Ru(EtCp)₂ → Ru(EtCp)* + EtCp*", "r²SCAN+rVV10": {"top_eV": 1.11, "reaction_energy_eV": -1.98}}], "notes_on_the_results": {"doubts": ["The program warned of the electronic state or energy of the bound molecule (density in vacuum)."]}}, "Si₃N₄": {"cell": "1.16 nm², 105 atoms before the gas, 1×1 k-points and 510 eV", "doubts": ["Some of these results are doubtful; see the notes after them."], "whole_molecule": {"held_by": "no bond or hydrogen bond, going by distances", "shortest_distances_Å": {"its H to the face's Si": 2.65}, "bader_charge_of_the_bound_molecule_e": -0.01, "binding_energy_eV": {"r²SCAN+rVV10": -0.91, "rev-vdW-DF2": -0.8, "optB88-vdW": -1.08, "HSE06-D3(BJ)": -1.05, "ωB97M-V": -1.04, "spread": "0.28 eV (31%)"}, "vibrations": "calculated", "desorption": {"log10_prefactor_per_second_at_250_C": 17.6, "log10_rate_constant_per_second": {"r²SCAN+rVV10": [8.0, 9.8, 11.0], "rev-vdW-DF2": [9.3, 10.9, 12.0], "optB88-vdW": [6.0, 8.2, 9.7], "HSE06-D3(BJ)": [6.3, 8.5, 9.9], "ωB97M-V": [6.5, 8.6, 10.0], "spread": [3.3, 2.7, 2.3]}}}, "fastest_reaction_by_r²SCAN+rVV10_at_250_C": {"equation": "N–H* + Ru(EtCp)₂ → N–Ru(EtCp)* + EtCpH", "doubts": ["Some of these results are doubtful; see the notes after them."], "sort": "exchange of its EtCp with the face's N–H", "lengths_at_its_top_Å": {"N–H, parting": 1.43, "H–C, forming": 1.29, "Ru–N, forming": 2.11}, "barrier_eV": {"r²SCAN+rVV10": 2.53, "rev-vdW-DF2": 2.42, "optB88-vdW": 2.37, "HSE06-D3(BJ)": 2.73, "ωB97M-V": 3.03, "spread": "0.66 eV (26%)"}, "top_eV": {"r²SCAN+rVV10": 1.61, "rev-vdW-DF2": 1.62, "optB88-vdW": 1.29, "HSE06-D3(BJ)": 1.68, "ωB97M-V": 1.99, "spread": "0.70 eV (43%)"}, "reaction_energy_with_the_by_product_in_the_gas_eV": {"r²SCAN+rVV10": 1.74, "rev-vdW-DF2": 1.67, "optB88-vdW": 1.47, "HSE06-D3(BJ)": 1.69, "ωB97M-V": 1.82, "spread": "0.35 eV (20%)"}, "desorption_barrier_of_the_by_product_eV": {"r²SCAN+rVV10": 0.66, "rev-vdW-DF2": 0.56, "optB88-vdW": 0.74, "HSE06-D3(BJ)": 0.54, "ωB97M-V": 0.48, "spread": "0.26 eV (39%)"}, "vibrations": "calculated", "log10_prefactor_per_second_at_250_C": 12.3, "notes_on_the_results": {"doubts": ["A stretch of its way has no located saddle, and a higher one may lie there.", "A path with a saddle 0.18 eV lower was passed over, for its poorer product or its other stages."]}}, "log10_rate_of_the_fastest_reaction_per_site_per_second": {"r²SCAN+rVV10": [-20.0, -16.4, -14.0], "rev-vdW-DF2": [-20.1, -16.5, -14.1], "optB88-vdW": [-16.2, -13.4, -11.4], "HSE06-D3(BJ)": [-20.8, -17.1, -14.5], "ωB97M-V": [-24.4, -20.1, -17.0], "spread": [8.2, 6.7, 5.6]}, "notes_on_the_results": {"doubts": ["The bound molecule comes within 2.7 Å of its periodic image, so its energy includes that contact."]}}}, "inhibitor_on_the_clean_surfaces": {"TiN(100)": {"cell": "1.16 nm², 104 atoms before the gas, 3×3 k-points and 510 eV", "doubts": ["Some of these results are doubtful; see the notes after them."], "whole_molecule": {"held_by": "no bond or hydrogen bond, going by distances", "shortest_distances_Å": {"its C to the face's Ti": 2.77}, "bader_charge_of_the_bound_molecule_e": -0.1, "binding_energy_eV": {"r²SCAN+rVV10": -0.86, "rev-vdW-DF2": -0.69, "optB88-vdW": -0.86, "spread": "0.17 eV (20%)"}, "vibrations": "calculated", "desorption": {"log10_prefactor_per_second_at_250_C": 17.6, "log10_rate_constant_per_second": {"r²SCAN+rVV10": [8.2, 10.0, 11.2], "rev-vdW-DF2": [10.3, 11.7, 12.6], "optB88-vdW": [8.3, 10.1, 11.3], "spread": [2.1, 1.7, 1.4]}}}, "fastest_reaction_by_r²SCAN+rVV10_at_250_C": {"equation": "BuCHCH₂ → C₆H₁₁* + H*, by C–H scission, on the face's metal atoms", "doubts": ["Some of these results are doubtful; see the notes after them."], "sort": "scission of one of its C–H bonds on the face's metal atoms", "lengths_at_its_top_Å": {"C–H, parting": 1.69}, "bader_charge_of_the_gas's_atoms_at_its_end_e": -1.09, "barrier_eV": {"r²SCAN+rVV10": 1.33, "rev-vdW-DF2": 1.39, "optB88-vdW": 1.38, "spread": "0.06 eV (5%)"}, "top_eV": {"r²SCAN+rVV10": 0.46, "rev-vdW-DF2": 0.7, "optB88-vdW": 0.52, "spread": "0.24 eV (52%)"}, "vibrations": "calculated", "log10_prefactor_per_second_at_250_C": 12.7, "notes_on_the_results": {"doubts": ["By r²SCAN+rVV10 at 250 °C its H could return within a second, so its rate holds only if that H is carried off."]}}, "log10_rate_of_the_fastest_reaction_per_site_per_second": {"r²SCAN+rVV10": [-2.9, -2.4], "rev-vdW-DF2": [-6.4, -5.1, -4.2], "optB88-vdW": [-4.2, -3.4, -2.8]}, "other_reactions": [{"equation": "BuCHCH₂ → C₆H₁₁* + H*, by C–H scission, with the H going to the face's N", "r²SCAN+rVV10": {"top_eV": 0.28}, "notes_on_the_results": {"doubts": ["At 250 °C its product mostly falls back."]}}], "notes_on_the_results": {"doubts": ["The bound molecule comes within 2.9 Å of its periodic image, so its energy includes that contact."]}}, "Si₃N₄": {"cell": "1.16 nm², 105 atoms before the gas, 1×1 k-points and 510 eV", "whole_molecule": {"held_by": "no bond or hydrogen bond, going by distances", "shortest_distances_Å": {"its H to the face's N": 2.58}, "bader_charge_of_the_bound_molecule_e": -0.01, "binding_energy_eV": {"r²SCAN+rVV10": -0.65, "rev-vdW-DF2": -0.61, "optB88-vdW": -0.8, "HSE06-D3(BJ)": -0.79, "ωB97M-V": -0.72, "spread": "0.19 eV (29%)"}, "vibrations": "calculated", "desorption": {"log10_prefactor_per_second_at_250_C": 16.8, "log10_rate_constant_per_second": {"r²SCAN+rVV10": [10.3, 11.6, 12.4], "rev-vdW-DF2": [10.8, 12.0, 12.7], "optB88-vdW": [8.5, 10.1, 11.1], "HSE06-D3(BJ)": [8.7, 10.2, 11.3], "ωB97M-V": [9.5, 10.9, 11.8], "spread": [2.3, 1.9, 1.6]}}}, "fastest_reaction_by_r²SCAN+rVV10_at_250_C": {"equation": "N–H* + BuCHCH₂ → N–(BuCHCH₂·H)*", "sort": "addition of the face's N–H across its C=C bond", "lengths_at_its_top_Å": {"N–H, parting": 1.28, "H–C, forming": 1.43, "C–N, forming": 1.91}, "bader_charge_of_the_gas's_atoms_at_its_end_e": 0.41, "barrier_eV": {"r²SCAN+rVV10": 2.04, "rev-vdW-DF2": 1.97, "optB88-vdW": 2.07, "HSE06-D3(BJ)": 2.27, "ωB97M-V": 2.42, "spread": "0.45 eV (22%)"}, "top_eV": {"r²SCAN+rVV10": 1.39, "rev-vdW-DF2": 1.36, "optB88-vdW": 1.26, "HSE06-D3(BJ)": 1.48, "ωB97M-V": 1.7, "spread": "0.44 eV (32%)"}, "vibrations": "calculated", "log10_prefactor_per_second_at_250_C": 10.4}, "log10_rate_of_the_fastest_reaction_per_site_per_second": {"r²SCAN+rVV10": [-17.5, -14.4, -12.3], "rev-vdW-DF2": [-17.2, -14.1, -12.0], "optB88-vdW": [-16.0, -13.2, -11.2], "HSE06-D3(BJ)": [-18.7, -15.3, -13.0], "ωB97M-V": [-21.3, -17.4, -14.8], "spread": [5.3, 4.2, 3.6]}}}, "inhibitor_layers": {"TiN(100)": {"form": "a layer of C₆H₁₁ from BuCHCH₂, held by C–Ti bonds (BuCHCH₂ → C₆H₁₁* + ½ H₂)", "doubts": ["Some of these results are doubtful; see the notes after them."], "molecules_in_the_cell": 6, "molecules_per_nm2": 3.4, "height_Å": 6.2, "bonds_to_the_face": {"C–Ti": {"for_each_molecule": 2.0, "mean_Å": 2.41}}, "share_of_the_face_hidden_from_above": 0.97, "widest_opening_from_above_Å": 0.5, "widest_opening_with_one_missing_Å": 1.9, "energy_of_adding_the_first_eV": {"r²SCAN+rVV10": -0.74, "rev-vdW-DF2": -0.48, "optB88-vdW": -0.66, "spread": "0.26 eV (35%)"}, "notes_on_the_results": {"doubts": ["By r²SCAN+rVV10 this form wouldn't be taken up in 100 s at 100 Pa and then stay for a second, between 100 and 300 °C, so the layer may not form.", "At 200 °C, with the inhibitor at 100 Pa and what it gives off at 0.1 Pa, this layer's free energy is about 0.3 eV a cell above that of a layer of 4 molecules, by r²SCAN+rVV10 and a lone molecule's thermal terms. So it would fill only with more of the inhibitor, or less of that gas.", "The program warned of the cell with 2 molecules (density in vacuum).", "The program warned of the cell with 3 molecules (density in vacuum).", "The program warned of the cell with 4 molecules (density in vacuum).", "The program warned of the cell with 5 molecules (density in vacuum).", "The program warned of the cell with 6 molecules (density in vacuum).", "The program warned of the cell with 7 molecules (density in vacuum)."]}}, "Si₃N₄": {"no_layer": "No layer was built, since by r²SCAN+rVV10 the whole molecule leaves within a second even at 100 °C, and no reaction that was found would leave a lasting product within an hour at 1 kPa and up to 400 °C."}}, "precursor_on_a_full_layer": {"TiN(100)": "It wasn't calculated, since this layer isn't shown to stay at any of these temperatures, by any of the methods."}, "precursor_on_a_layer_with_one_molecule_missing": {"TiN(100)": "It wasn't calculated, since this layer isn't shown to stay at any of these temperatures, by any of the methods."}, "comparison": {"about": "These are calculated steps on ideal slabs, and no forecast of whether or where a film grows, even where the methods agree. A rule that we built on such steps called 22 of 50 published cases of selective deposition rightly (44%), where always saying “no selectivity” gets 25. What follows comes from the same states as the rates above. The precursor's uptake is how often an empty site gains it for at least a second. Where the bound molecule stays that long, every collision is assumed to count, less any that a calculated saddle before that state turns back. Otherwise it's the collisions times the chance of its likeliest reaction that leaves its central atom there. It has a range where a product can fall back or carry that atom off, or where the whole molecule, if it ignored its neighbours, would fill most sites but leaves within a second, as the further step that uses that state up takes a second or no time. Where r²SCAN+rVV10 has a by-product leave within that second, its calculated exit is the further step, and gives no range. By our own criterion the inhibitor stays where a lone molecule takes the layer's form within 100 s at 100 Pa, and then can't return to the gas within a second. A form that loses an H to a metal, or an acidic one to a bare metallic nitride's N or a metal's adsorbed O (whose hop to the metal is assumed), stays instead unless it's over 0.2 eV uphill in free energy, with that H adsorbed or gone as H₂ at 0.1 Pa, and always where we lack the H's energy. The layer is then taken to be complete, unless heat removes one of its molecules, or takes one over the top of a scission on a metal (other than a β hydrogen's), within a second, which may only thin it, and the precursor then has no rate. Nor has it where a form that wouldn't last crosses such a top, or loses one of two fragments other than H, sooner than it returns to the gas. Otherwise, where no form stays the surface is taken to be clean, though a few molecules may still break there, and where only another form does, whose layer wasn't calculated, the precursor has no rate. A layer is full by our own cut-off on what a further molecule gains, and a missing molecule's site is as it was before the inhibitor came. Further bonds, cross-links and reactions of a molecule's leftover ligands are left out, and only a few sorts of loss were searched. A form that has given off a by-product is assumed not to return, though on a hydroxylated oxide it might, by taking a neighbouring OH's proton.", "the_inhibitor's_fate": {"TiN(100)": {"r²SCAN+rVV10": ["reacts too slowly to stay", "reacts too slowly to stay", "reacts too slowly to stay"], "rev-vdW-DF2": ["reacts too slowly to stay", "reacts too slowly to stay", "doesn't stay"], "optB88-vdW": ["reacts too slowly to stay", "reacts too slowly to stay", "reacts too slowly to stay"]}, "Si₃N₄": {"r²SCAN+rVV10": ["reacts too slowly to stay", "reacts too slowly to stay", "reacts too slowly to stay"], "rev-vdW-DF2": ["reacts too slowly to stay", "reacts too slowly to stay", "reacts too slowly to stay"], "optB88-vdW": ["reacts too slowly to stay", "reacts too slowly to stay", "reacts too slowly to stay"], "HSE06-D3(BJ)": ["reacts too slowly to stay", "reacts too slowly to stay", "reacts too slowly to stay"], "ωB97M-V": ["reacts too slowly to stay", "reacts too slowly to stay", "reacts too slowly to stay"]}}, "log10_of_the_precursor's_uptake_on_TiN(100)_over_that_on_Si₃N₄": {"without the inhibitor": {"r²SCAN+rVV10": ["16.6 to 21.8", "13.5 to 17.7", "11.4 to 15.0"], "rev-vdW-DF2": ["14.8 to 18.7", "12.1 to 15.2", "10.2 to 12.9"], "optB88-vdW": ["14.2 to 17.1", "11.6 to 13.9", "9.8 to 11.8"], "spread": [4.7, 3.8, 3.2]}}, "at_250_C": {"the inhibitor": "By r²SCAN+rVV10, on TiN(100) the inhibitor reacts too slowly to stay, and on Si₃N₄ it reacts too slowly to stay. On TiN(100) the inhibitor would react in about 10^2.9 s, so a longer dose or a slightly lower barrier would leave some of it.", "without the inhibitor": "By r²SCAN+rVV10, on TiN(100) the precursor is taken up by reacting (Ru(EtCp)₂ → C₁₄H₁₇Ru* + H*, by C–H scission, on the face's metal atoms), at about 10^-3 s⁻¹, or at about 10^1 s⁻¹ if the product of another path (Ru(EtCp)₂ → C₁₄H₁₇Ru* + H*, by C–H scission, with the H going to the face's N), which can fall back, is used up at once. On TiN(100) that holds only if the H that it loses doesn't return. On Si₃N₄ the precursor is taken up by reacting (N–H* + Ru(EtCp)₂ → N–Ru(EtCp)* + EtCpH), at under 10^-10 s⁻¹. On Si₃N₄ part of that reaction's way has no calculated top, so the rate may be too high. On Si₃N₄ that reaction may have an easier way than the one that is given, so the rate may be too low. Its calculated uptake is at least tenfold faster on TiN(100) by all 3 methods."}}, "run_times": {"about": "Measured hours of all the calculations that this pair draws on, most of which other records share. A card is a GPU.", "programs": ["dft", "dft", "PET-MAD-S 1.6.0", "simple-dftd3 1.7"], "r²SCAN+rVV10": {"core_hours": 1364.0, "card_hours": 0.33}, "rev-vdW-DF2": {"core_hours": 76.82}, "optB88-vdW": {"core_hours": 102.22}, "HSE06-D3(BJ)": {"core_hours": 4.38, "card_hours": 0.04}, "ωB97M-V": {"core_hours": 12.67, "card_hours": 0.06}, "searches, and other runs": {"core_hours": 397.21, "card_hours": 0.15}}}